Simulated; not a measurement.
{"formula": "NpSn2F8", "space_group": "C2/m", "property": "orbital make-up of the electronic states", "method": {"name": "r²SCAN+rVV10, with Löwdin's projections of the states", "program": "our DFT code", "known_error": "In our tests on 61 crystals, our DFT code and VASP agreed within 0.05 eV on a centre and 1 point on a share nine times in ten, but another choice of orbitals often changes a share by 10 to 60% of itself, and typically moves a centre by 0.1 eV, or by 0.3 for an early metal's d and 0.7 for a metal's p."}, "notes": ["Our DFT code projects the states on free atoms' orbitals, made orthogonal by Löwdin's method, and our own script averages over energy, so counts and shares are approximate.", "A shell's centre is the mean energy of the middle 80% of its filled states, over all its element's atoms, and its marks are the means around their 10% and 90% points. Its count includes its share of the bonds, so a formally empty shell has one too.", "What a shell has below the lowest energy that is counted, as in the 2s bands of N, O and F, is left out, so its count can be short.", "Energies are from the valence-band top, and states are counted down to −12 eV, or −17 for Sn 5s. A shell may have gaps between its marks, so its centre is a mean and needn't be a level. Weight in a distant band can pull a mark far out, and the centre too.", "In reality the 5f states of Np are much changed by spin–orbit coupling and by correlation, which are left out, so their figures are only a rough guide.", "The shares of the highest filled and the lowest empty state are means over any states that are degenerate with them. Those within 0.3 eV can differ, since a flatter band nearby can outweigh that state.", "The rest of the states lies in shells that aren't named, such as most elements' outer s, or in no orbital, as between the atoms. Most metals' empty p shells aren't projected on, so their neighbours' counts and shares take in part of that weight.", "The d shell of Np is wide enough to take in part of the neighbours' states, so its weight in the filled states can be too high.", "These states are calculated without spin–orbit coupling, which would split Sn 5p.", "The remaining notes are on the crystal's structure and ground state.", "A partly filled 5f shell has several states in r²SCAN, and a calculation can end in one that is up to 0.1 eV per atom above the lowest, with another gap and another ranking of the magnetic orders.", "The ground state's moments on neptunium are the spins alone, without the orbital moments that spin–orbit coupling brings. The real moments on neptunium, and their order, may be quite different, or they may vanish.", "r²SCAN puts the filled 5f levels of neptunium too high and the empty ones too low, so the real gap may be much wider than r²SCAN's, as it was by 1.5 to 2 eV in our tests of three dioxides.", "With spin–orbit coupling a gap in r²SCAN+rVV10 is usually too narrow, so it needn't be nearer the real one than the gap without.", "r²SCAN+rVV10 can choose the wrong magnetic order, or give one to a crystal that really has none."], "caution": "The crystal's structure or ground state is in some doubt; see the notes after the results.", "values": {"filled_shells": {"Np 6d": {"electrons_per_atom": 1.1, "centre_eV": -5.53, "lower_mark_eV": -6.4, "upper_mark_eV": -4.1}, "Np 5f": {"electrons_per_atom": 3.7, "centre_eV": -0.91, "lower_mark_eV": -4.5, "upper_mark_eV": -0.2}, "Sn 5s": {"electrons_per_atom": 1.8, "centre_eV": -3.56, "lower_mark_eV": -7.5, "upper_mark_eV": -0.9}, "Sn 5p": {"electrons_per_atom": 0.7, "centre_eV": -4.69, "lower_mark_eV": -6.1, "upper_mark_eV": -1.0}, "F 2p": {"electrons_per_atom": 5.5, "centre_eV": -4.46, "lower_mark_eV": -6.1, "upper_mark_eV": -3.2}}, "shares_within_0.3_eV_of_the_valence_band_top_percent": {"Np 5f": 84, "F 2p": 10, "Sn 5s": 4, "Sn 5p": 1, "the rest": 1}, "shares_within_0.3_eV_of_the_conduction_band_bottom_percent": {"Np 5f": 91, "F 2p": 7, "the rest": 1}, "shares_of_the_highest_filled_state_percent": {"Np 5f": 71, "F 2p": 17, "Sn 5s": 10, "Sn 5p": 1, "the rest": 1}, "shares_of_the_lowest_empty_state_percent": {"Np 5f": 90, "F 2p": 8, "the rest": 2}, "other_spins_edge_below_the_valence_band_top_eV": 0.78, "other_spins_edge_above_the_conduction_band_bottom_eV": 0.91, "top_and_bottom_have_opposite_spins": false}, "structure": {"cell": {"a": 14.793, "b": 4.006, "c": 5.718, "beta": 112.56}, "sites": [["Np", "2a", 0, 0, 0], ["Sn", "4i", 0.3216, 0, 0.3484], ["F", "4i", 0.0992, 0, 0.4193], ["F", "4i", 0.1405, 0, 0.9688], ["F", "4i", 0.2863, 0, 0.676], ["F", "4i", 0.5048, 0, 0.7909]], "relaxed_in": "r²SCAN+rVV10", "starting_structure": "a calculated one from the Alexandria database"}, "ground_state": {"method": "r²SCAN+rVV10", "program": "our DFT code", "energy_above_hull_meV_per_atom": 51, "magnetic_order": "ferromagnetic", "kind_of_order_is_decided_in_this_method": false}, "notes_on_the_results": {"notes": ["The remaining notes are on the crystal's structure and ground state.", "The magnetic order is undecided, since the lowest states are too close to rank with confidence.", "The gap depends on the order: in r²SCAN+rVV10 and on the same k-points, another state, with opposed spins and no net moment, has a gap that is 0.08 eV wider."]}, "run_times": {"this_property": ["Our DFT code, r²SCAN+rVV10 single point with density of states (11 atoms, 245 k-points, 2,475-point k-mesh for the density of states, spin-polarised): 1.8 min on 16 vCPUs (Intel Xeon)."]}}